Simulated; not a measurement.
{"formula": "KZn3(CO3)4", "space_group": "R32", "property": "orbital make-up of the electronic states", "method": {"name": "r²SCAN, with Löwdin's projections of the states", "program": "our DFT code", "known_error": "In our tests on 61 crystals, our DFT code and VASP agreed within 0.05 eV on a centre and 1 point on a share nine times in ten, but another choice of orbitals often changes a share by 10 to 60% of itself, and typically moves a centre by 0.1 eV, or by 0.3 for an early metal's d and 0.7 for a metal's p."}, "notes": ["Our DFT code projects the states on free atoms' orbitals, made orthogonal by Löwdin's method, and our own script averages over energy, so counts and shares are approximate.", "A shell's centre is the mean energy of the middle 80% of its filled states, over all its element's atoms, and its marks are the means around their 10% and 90% points. Its count includes its share of the bonds, so a formally empty shell has one too.", "What a shell has below the lowest energy that is counted, as in the 2s bands of N, O and F, is left out, so its count can be short.", "In our tests against measurement (in arXiv:1505.05245 and arXiv:2007.11150), r²SCAN put the d states of Zn and Cd 1.6 to 3.2 eV too high.", "Energies are from the Fermi level, and states are counted down to −12 eV, or −17 for K 3p and Zn 3d. A shell may have gaps between its marks, so its centre is a mean and needn't be a level. Weight in a distant band can pull a mark far out, and the centre too.", "Densities of states are of both spins, and are converged to about 5%, except beside narrow peaks and in dips. Those at the Fermi level are averaged over about 0.1 eV, so beside a steep edge they take in its tail.", "The empty d shell of K isn't projected on, though those of Ca, Sr and Ba are. So the other atoms' figures take in part of that weight, and can read up to about a fifth higher than they would beside one of those three.", "The rest of the states lies in shells that aren't named, such as most elements' outer s, or in no orbital, as between the atoms. Most metals' empty p shells aren't projected on, so their neighbours' counts and shares take in part of that weight.", "The remaining notes are on the crystal's structure and ground state.", "Without a U, r²SCAN can turn an insulating oxide or halide with moments into a metal.", "r²SCAN can give a metal moments that are too large, or that the real one lacks, and can choose the wrong order."], "caution": "The crystal's structure or ground state is in some doubt; see the notes after the results.", "values": {"filled_shells": {"K 3p": {"electrons_per_atom": 6.0, "centre_eV": -10.91, "lower_mark_eV": -11.0, "upper_mark_eV": -10.2}, "Zn 3d": {"electrons_per_atom": 9.9, "centre_eV": -4.39, "lower_mark_eV": -5.8, "upper_mark_eV": -2.8}, "C 2p": {"electrons_per_atom": 1.4, "centre_eV": -6.27, "lower_mark_eV": -7.5, "upper_mark_eV": -4.1}, "O 2p": {"electrons_per_atom": 4.8, "centre_eV": -3.53, "lower_mark_eV": -8.0, "upper_mark_eV": -0.8}}, "states_at_the_fermi_level_per_eV_per_atom": 0.28, "mean_states_per_eV_per_atom_in_ranges_from_the_fermi_level": {"−1.5 to 0 eV": 0.59, "−0.3 to 0 eV": 0.36, "0 to 0.3 eV": 0.17, "0 to 1.5 eV": 0.033}, "shares_at_the_fermi_level_percent": {"O 2p": 92, "Zn 3d": 6, "the rest": 1}, "states_at_the_fermi_level_per_eV_per_atom_of_its_element": {"Zn 3d": 0.12, "C 2p": 0.002, "O 2p": 0.43}}, "structure": {"cell": {"a": 9.552, "c": 8.119}, "sites": [["K", "3a", 0, 0, 0], ["Zn", "9d", 0.5425, 0, 0], ["C", "3b", 0, 0, 0.5], ["C", "9e", 0.4567, 0, 0.5], ["O", "9e", 0.5933, 0, 0.5], ["O", "9e", 0.8656, 0, 0.5], ["O", "18f", 0.0042, 0.2074, 0.2041]], "relaxed_in": "r²SCAN", "starting_structure": "a calculated one from the Alexandria database"}, "ground_state": {"method": "r²SCAN", "program": "our DFT code", "energy_above_hull_meV_per_atom": 62, "magnetic_order": "ferromagnetic", "kind_of_order_is_decided_in_this_method": false}, "notes_on_the_results": {"notes": ["Within 1.5 eV of the Fermi level the density of states, per eV and atom and averaged over about 0.1 eV, is highest (1.22) at −1.45 eV. It stays above half of that from −2.38 to −0.98 eV, which reaches beyond those 1.5 eV. Within 1.5 eV of the Fermi level it is lowest (0.000) at the upper end of that range.", "The remaining notes are on the crystal's structure and ground state.", "The magnetic order is undecided, since the lowest states are too close to rank with confidence.", "The ground state's Fermi level lies about 0.2 eV below a gap of about 4.8 eV, with 1 hole between them for every 20 atoms. A functional without exact exchange, or a high symmetry, can spread out a carrier that the real crystal traps."]}, "run_times": {"this_property": ["Our DFT code, r²SCAN single point with density of states (20 atoms, 6×6×6 k-mesh, 12×12×12 k-mesh for the density of states, spin-polarised): 1.9 min on 16 vCPUs (Intel Xeon)."]}}